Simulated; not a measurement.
{"formula": "BaPbF4", "space_group": "P4/mmm", "property": "Bader charges", "method": {"name": "r²SCAN, with Bader's analysis of the density", "program": "our DFT code", "known_error": "In our tests on over 100 crystals, our DFT code's and VASP's mean charges of an element differed by 0.01 e in the median, and by about 0.3 e at most, in perchlorates, where our DFT code's match a calculation with all the electrons."}, "notes": ["A Bader charge is not an oxidation state: in a salt it's usually smaller, and in an alloy it also counts how the atoms share the space.", "Our own script averages the atoms' charges, and gives any maximum of the density on a bond between two like atoms of a non-metal or metalloid to those atoms.", "The values leave out spin–orbit coupling.", "The remaining notes are on the crystal's structure and ground state.", "Without spin–orbit coupling, the gap in r²SCAN of a halide of Tl or Pb is typically about 10% too narrow.", "With spin–orbit coupling a gap in r²SCAN is usually too narrow, so it needn't be nearer the real one than the gap without."], "structure": {"cell": {"a": 4.283, "c": 6.056}, "sites": [["Ba", "1a", 0, 0, 0], ["Pb", "1d", 0.5, 0.5, 0.5], ["F", "4i", 0, 0.5, 0.2601]], "relaxed_in": "r²SCAN", "starting_structure": "a calculated one, made by putting other elements into a structure from the Materials Project or the Crystallography Open Database and relaxing it with the learned potential PET-OMat"}, "values": {"mean_charges_e": {"Ba": 1.72, "Pb": 1.62, "F": -0.83}, "mean_basin_volumes_Å3": {"Ba": 23.8, "Pb": 21.4, "F": 15.8}}, "ground_state": {"method": "r²SCAN", "program": "our DFT code", "energy_above_hull_meV_per_atom": 7, "magnetic_order": "none"}, "notes_on_the_results": {"notes": ["The basins leave out 2% of the cell, where the density is under 0.001 electrons per bohr³."]}, "run_times": {"this_property": ["Our DFT code, r²SCAN single point with Bader charges (6 atoms, 360 k-points): 9 s on 4 vCPUs (Intel Xeon)."]}}